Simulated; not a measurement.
{"material": "amorphous B₁O₀.₃₃N₀.₇₈ on 4H-SiC", "family": "amorphous insulators on GaN and silicon carbide", "design": {"channel": "4H-SiC", "host": "B", "guest": null, "share": 0.4, "nitrogen": 0.7}, "what": "band alignment of amorphous B₁O₀.₃₃N₀.₇₈ on 4H-SiC(0001)", "method": "The line-up is the mean of 10 stacks in r²SCAN, and the insulator's edges are the median of 6 vibrating cells in dielectric-dependent PBE0. All were quenched with the learned potential PET-MAD. The channel's edges are HSE06's, with spin–orbit coupling. The code is our DFT code, but for the channel's lattice and spin–orbit shift and the permittivity, which are VASP's. The interfaces are abrupt, with no interlayer. A stack has a gap if r²SCAN gives it over 0.3 eV at its one k-point. The others are averaged in, and the barriers are unsound if they are the majority. The optical permittivity is from r²SCAN in VASP.", "check_against_measurements": {"summary": "Barriers for holes were compared with 18 photoemission values from three groups, mostly of simple oxides on GaN. A change of insulator within one group's values was 0.63 eV off, against 1.03 eV for predicting no change, but among the metal oxides alone it was hardly better than predicting no change. Barriers for electrons failed the same check (1.6 eV off, no better than no change), and oxynitrides, the interface's own dipole and the other properties are unchecked.", "properties": {"barrier for holes": {"bar": "missed, with an error in a change of 0.63 eV, where 0.5 was allowed and predicting no change gives 1.03", "least_change_taken_as_resolved": "0.65 eV"}}, "failed": {"barrier for electrons": "an error in a change of 1.63 eV, against a bar of 0.50 and 1.60 for predicting no change"}}, "known_limit": "Against 12 measured cases on GaN and SiC, ten of this method's conduction edges were within about 0.8 eV, as often high as low. MgO's was about 3 eV too low, and that of an oxide of Al and Ti 1.5 eV too high. So a change in the barrier for electrons between insulators was no better than predicting none.", "caveats": ["By our own rule, a cell is partly crystallised if its cations' strongest Bragg peak is over half a perfect crystal's. Glassy ones have 0.15 to 0.4 of it, and some lie between.", "The hybrid's gaps of these glasses can miss those of real films by about 2 eV either way. Silica's is 9.9 eV against a measured 8.9 (Afanas'ev and Stesmans, 2000), and MgO's barriers on GaN are 2.3 eV for holes and 0.1 for electrons, against a measured 1.2 and 2.8 (Supardan and colleagues, 2019)."], "percent_of_stacks_with_a_gap": 70.0, "channel_gap_ev": 3.137, "values": {"electron_barrier_ev": 2.566, "hole_barrier_ev": 0.469, "insulator_gap_ev": 6.172, "density_g_cm3": 1.763, "optical_permittivity": 2.884}, "standard_errors_of_sampling": {"electron_barrier_ev": 0.22, "hole_barrier_ev": 0.202, "insulator_gap_ev": 0.302, "density_g_cm3": 0.041, "optical_permittivity": 0.051}, "partly_crystallised_but_counted_with_the_rest": {"stacks": "0 of 10", "cells_of_the_glass": "0 of 6"}, "definitions": "The barrier for holes is the channel's valence edge less the insulator's, and that for electrons is the insulator's conduction edge less the channel's. By our own rule, the glass's valence edge passes over one filled level for every 20 anions, which in oxides usually puts it 0.2 to 0.7 eV under the highest, and with nitrogen can put it further. Its conduction edge passes over up to as many empty levels that are spread over fewer than ten atoms.", "run_times": ["r²SCAN and HSE06 on the channel's crystal in our DFT code (8 atoms): 8 s on 16 vCPUs (Intel Xeon).", "melt, quench and vibrations of the glass with PET-MAD, 6 runs (150 atoms): 3,141 to 7,347 s each on 4 vCPUs (AMD EPYC).", "r²SCAN relaxation of the glass in our DFT code, 6 runs (150 atoms): 185 to 853 s each on 16 vCPUs (AMD EPYC, Intel Xeon).", "levels of the glass in our DFT code, once with HSE06 and twice with dielectric-dependent PBE0, 6 runs (150 atoms): 237 to 1,122 s each on 16 vCPUs (AMD EPYC, Intel Xeon).", "melt and quench of the insulator on the channel with PET-MAD, 10 runs (320 atoms): 1,036 to 2,466 s each on 16 vCPUs (AMD EPYC).", "r²SCAN relaxation of the stack in our DFT code, 10 runs (416 atoms): 170 to 564 s each on 16 vCPUs (AMD EPYC, Intel Xeon)."]}